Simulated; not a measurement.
{"film": "Rh", "face": "Rh(100)", "precursor": "Rh(C2H4)2Cp", "co_reactants": ["O2", "H2"], "abbreviations": {"CpH": "cyclopentadiene, C5H6", "Cp": "cyclopentadienyl, C5H5"}, "about": "A calculated cycle of thermal atomic layer deposition (ALD), in growth on one face of the film itself, so it says nothing of nucleation on another material. Its values are calculated, and use a measurement only where they say so. The precursor and the process may never have been tried, and volatility wasn't calculated. * marks an adsorbed species, (g) a gas and (s) a solid. Formulas show which atoms are joined, and no multiple bonds.", "caveat": "In rev-vdW-DF2's tests of this slab with Cl, CO and an adatom, a finer k-mesh than the energies' moved an energy of adsorption by up to 0.01 eV (0.6%), a wider cell (where the site was the same) by 0.007 eV (0.4%), and more held layers by 0.02 eV (1.1%), where the percentages are of those energies' mean size.", "series": ["Thermal ALD on Rh(100) with O2 and then H2, in which the metal's precursor changes", "Thermal ALD on Rh(100) from Rh(C2H4)2Cp, in which the co-reactant changes", "Thermal ALD from Rh(C2H4)2Cp and O2 and then H2, in which the film or its face changes"], "conditions": "Rh(C2H4)2Cp at 10 Pa for 2 s, then O2 at 100 Pa for 10 s, then H2 at 100 Pa for 10 s, each followed by 5 s in vacuum.", "method": {"slab": "The slab was cut from the crystal at rev-vdW-DF2's lattice (a = 3.811 Å), and is 7.6 Å thick, with its lowest 60% of atoms held. In rev-vdW-DF2 its surface energy is 14% above that of the lowest face that was tried, (111).", "dft": "Plane-wave PAW DFT in our DFT code. Each adsorbed fragment and each step was calculated alone on a slab about 11 to 14 Å wide. Learned potentials proposed poses and paths, and rev-vdW-DF2 gave the structures and the adsorbates' harmonic vibrations. r²SCAN+rVV10, optB88-vdW and RPBE are single points on those. optB88-vdW is close kin to rev-vdW-DF2, so their agreement shows little. RPBE has no dispersion, and can leave a molecule unbound on those structures, which acts as a false barrier to its landing, so its kinetics means little for bulky precursors.", "network": "The steps were listed by rule: the loss of each ligand, the scissions of small fragments, chosen transfers of H and of ligands, and the ways to volatile products. A step outside that list may be faster. A metal complex or silane that any of our cycles doses is taken only in the pose in which it lands, even where a step makes it on the face. Some have a form that is lower by 0.2 to about 2 eV, so such a step can be far too slow. A larger ligand breaks down only by the one or two routes that a rough search with the learned potential PET-MAD found easiest, and takes H in one order. That choice matters: for one Ru precursor, adding other cycles' carbon fragments cut the growth 7 to 600 times, and the precursor's own deposition thousands of times.", "rates": "Harmonic transition-state theory, on the adsorbates' own modes less a saddle's lowest, with those under 50 cm⁻¹ raised to that, and ideal gases with their full entropy. There's no tunnelling, and equivalent paths count once. Diffusion and a molecule's landing in its adsorbed state are assumed to have no barrier. An atom joins or leaves a solid, with no barrier, as a bare adatom. On a flat face a lone one usually lies well above the solid, so the last ligand may leave more easily at a real step or island. A metal atom can also do so with one of the face's O, as at a kink, and in a further run with one halogen. Either can give etching, which may or may not be real. Where DFT's layers of a compound film's own elements, or of Al or Zn, gather into islands, atoms also pass straight between those and the solids, which can speed etching as well as growth, though a step's values are a lone adatom's. Other atoms first have to leave theirs.", "simulation": "Our own mean-field rate equations, with 15 sites a nm² and nothing fitted to measurements, ran from the clean face for up to 100 cycles. Residues can go on building up for thousands, so even a growth that isn't marked as still changing may later fall, or stop. By-products never return, one with a metal, Si or B but no C or H leaves no faster than its vapour pressure in that functional allows (where it isn't also a reactant, and the calculated solids and 100 Pa of O2 can make it up; RPBE's is often many powers of ten above the others', and can give false etching), and the face keeps its structure. In a cycle, residues stay on top and block the face, and a solid that their chemical potentials favour is only noted. The precursor was also run by itself, on the steps that all its cycles on this face share, and once more with its metal's carbides, nitrides, oxides and phosphides free to grow and one atomic layer of the film within reach. Any carbon of its own can also become graphite, with no barrier, in a third such run, and in no other. In those three its own O, and its N except on a nitride, are crowded as its other fragments are. No other solid has a surface of its own, so the model can miss the growth of an oxide that ends a real window. The cycles ended sooner only where they repeated exactly, or were very slow to integrate. Any others are marked as still changing if their deposit varied by over 5% plus 0.005 atoms a nm² in the last 30, unless they swing. A swing's mean can depend on the time steps. Bare foreign adatoms that are under 1e-20 a site name no solid, unless the face also holds islands of them, or bare carbon chains.", "crowding": "A fragment's binding weakens as in DFT's layers of it, or of one with the same two or more atoms other than H, and steeply beyond the densest, which a small cell can make too sharp for a large ligand. Any other, and NH3, is raised by the layer's spreading pressure times its van der Waals footprint, and if it's volatile by at most its binding. Any attraction in DFT's layers is left out, unless single atoms gather into islands. A gas with a calculated vapour pressure counts as volatile above 1e-4 Pa, a sharp switch that can itself start or stop the growth. Only this cycle's own layers lend their curves, so another cycle on this face may crowd the same fragment differently. A molecule that may lie on top of the layer takes almost no room, so one that evaporates slowly can pile up past a layer. A metal complex's saddle is raised as its reactants are, and any other by the mean of its two sides. There are no hydrogen bonds between unlike species, so NH3 and H2O are hindered too much. In 5678 of our rev-vdW-DF2 calculations of a fragment or a saddle in a layer of another, made after this rule was chosen, the mean rise was 0.52 eV, and 0.80 eV by this rule, whose mean error was 0.50 eV (77% of the rises' mean size). 40% of those layers were of O, CO, Cl or F, and 75% on pure metals. A full layer can jam, since a step's products need their whole size in it, which can give a false lack of growth. Growth can be very sensitive to those sizes: making one residue 7% smaller cut one cycle's a hundredfold, and giving fragments that differ only in H their own sizes, in place of one, moved some onsets by over 200 K, in several functionals alike. The model also assumes that H crowds only H, that bare metal atoms crowd only each other, that a co-reactant's own O, N, halogen, Si, B, Al or Zn species crowd only each other (but for O beside a halide or oxide precursor), and that all the rest crowd each other. In DFT's layers those groups do crowd each other. The assumption stands in for a real layer's defects and for reactions on top of it, so the groups' amounts can add up to more than a real face holds. One further run has a single group. Where a layer was calculated in two cells, and its lone fragment binds more strongly in the wider one than in the narrower, that gain is left out, as is any smaller repulsion."}, "checks_against_measurements": ["This model missed our pass mark against published processes (70% of each outcome right, and temperatures within 50 K, better than guessing their median and 75% in order). So did an earlier version, whose cases guided its changes. It ran at its own doses, on flat faces, and is fitted to no case, but wasn't built blind to any. Growth counted, self-limited or not, at any temperature that the paper tried, unless one foreign solid stayed favoured. The figures are rev-vdW-DF2's. Its new cases are too few for a pass. Of 6 processes that grew the metal, it grew it in 3, but all of those are just old cases with one more dose. In 6 that grew an oxide or a nitride, it grew no metal, but nothing else either. For 7 precursors, its temperatures of decomposition were a mean 219 K from the published ones (42% of the absolute temperature; +162 K with its sign), or 120 K (23%; +40 K) if their carbon can become graphite, against 85 K for guessing their median. Many of the published ones are only upper bounds, and one is disputed. On the old cases, which are no test of the changes, it grew the metal in 19 of the 24 that did (RPBE in 4, and rev-vdW-DF2 in 2 if every adsorbate crowds every other), and wrongly in 3 of the 11 that didn't. It was off by 78 K (16%; +58 K) in 18 lowest reported temperatures of growth, against 47 K for guessing, and by 267 K (50%; +255 K) in 8 of decomposition, or 126 K (24%; +37 K) with graphite, against 86 K. Temperatures outside 50 to 650 °C count as those ends, and without graphite 9 of the 15 precursors didn't decompose below 650 °C. Most of the processes that grew the metal burn the ligands of Ru, Rh or Ir, and none confirms the model's growth from a chloride, or of a silicide or an aluminide.", "The model also missed our pass mark on published processes for Co, Cu, Ni, Pt, W and four nitrides, with no silicide or aluminide among them. They were listed beforehand, but the model was then changed after runs on closely related cycles, and a few weren't calculated. In rev-vdW-DF2 it grew the metal in 13 of 15 that did (7 if every adsorbate crowds every other, and 4 in RPBE), though two of those were only a Cu precursor's own decomposition. The count stayed at 13 until more of nitrogen's steps were added, which made it 14, but that came after these results had been seen, so the gain is no test. It grew the metal in just 2 of 12 more that had been set aside as poorer tests. It grew a conducting nitride in 2 of 10 that did, and only from 450 °C. Of 28 that gave an oxide, another nitride or nothing, it wrongly grew the conductor in 11 (4 with that crowding), and nothing in 14. With O₂ or O₃ as the only co-reactant, all 12 processes of Co, Cu, Ni and W really gave oxides, but it gave the metal in 7. It was off by a mean 122 K (23% of the absolute temperature; +89 K with its sign) in 11 lowest reported temperatures of growth, most of all on the nitrides, against 79 K for guessing their median. In 11 temperatures of decomposition, many only bounds and none on Cu or Ni, it was off by 264 K (51%; +264 K), or 135 K (26%; +84 K) with graphite, against 66 K. Those figures count as 650 °C the 2 that didn't grow below that, and the 7 that didn't decompose (1 with graphite).", "Against the tabulated enthalpies of 26 whole reactions of 12 precursors (halides, carbonyls and RuO₄), for each molecule of precursor, the mean absolute error was 1.57 eV (47% of the mean size) in rev-vdW-DF2, 1.59 (47%) in r²SCAN+rVV10, 1.94 (57%) in optB88-vdW and 1.76 (52%) in RPBE. Every one was too far uphill in every method, so the methods' spread doesn't show this error. VASP repeated three of them in all but RPBE, and was a further 0.05 to 0.36 eV uphill (2% to 13% of the error). In rev-vdW-DF2, 93 differences between them of over 0.3 eV (5.1 on average) were 15% off, and 95% had the right sign. So rev-vdW-DF2 missed our pass mark (0.5 eV and 15%). For 3 that burn two precursors' ligands, the mean absolute error was 5.53 eV (8.9% of the mean size) in rev-vdW-DF2, 4.46 (7.1%) in r²SCAN+rVV10, 5.67 (9.1%) in optB88-vdW and 4.88 (7.8%) in RPBE. So rev-vdW-DF2 missed our pass mark (the same).", "Against 15 barriers of small molecules on Ru, Rh, Ir and NiAl, derived from measurements (three are those of functionals that match molecular beams, one of them RPBE), the mean absolute error was 0.41 eV (46% of the mean size) in rev-vdW-DF2, 0.50 (55%) in r²SCAN+rVV10, 0.35 (39%) in optB88-vdW and 0.16 (18%) in RPBE. On average rev-vdW-DF2 put the 7 from the gas 0.56 eV (77%) too low, the 5 splittings on the surface 0.29 eV (31%) too low and the 3 recombinations 0.28 eV (22%) too high. In rev-vdW-DF2, 29 differences between them of over 0.2 eV (0.87 on average) were 58% off, and 86% had the right sign. So rev-vdW-DF2 missed our pass mark (0.2 eV and 25%, with differences under 50% off and 85% right in sign). RPBE met it. Trends between faces are barely tested. No measured case had a halogen, a precursor or a large ligand, or was on Mo or a silicide.", "Against 9 binding energies of H, O and small molecules on Ru, Rh and Ir, derived from measurements, the mean absolute error was 0.33 eV (29% of the mean size) in rev-vdW-DF2, 0.49 (43%) in r²SCAN+rVV10, 0.33 (29%) in optB88-vdW and 0.29 (25%) in RPBE. In rev-vdW-DF2, all of them were too strong. RPBE's error is mostly that of NH₃ and two alkanes, which it binds too weakly or not at all. In rev-vdW-DF2, 7 differences between them of over 0.2 eV (0.61 on average) were 25% off, and 100% had the right sign. So rev-vdW-DF2 missed our pass mark (0.2 eV and 25%, with differences under 50% off and 85% right in sign). Trends between faces are barely tested. No measured case had a halogen, a precursor or a large ligand, or was on Mo or a compound."], "this_network": {"fragments": 98, "steps": {"with a saddle": 167, "with no saddle on their lowest proposed path": 1, "with an estimated top": 2}, "layers": 13}, "how_steps_are_given": "Each functional's list is the reaction energy and the barrier (electronic, in eV), and log10 of the rate constant per second at 200, 300 and 400 °C. All are for the bare face, and count from reactants that lie apart, so crowding changes them. A rate is the constant times each reactant's coverage, and a landing's is for one site at its dose's pressure. The bonds and the prefactor are rev-vdW-DF2's, and the prefactor goes with the electronic barrier at 300 °C. The lists of fastest steps rank only scissions, chosen transfers and desorption, and not additions or most other reverse steps, which may be faster.", "cycle": {"simulation": "rev-vdW-DF2's at 275 °C", "outcome": "self-limited growth", "its last cycle's balance for each Rh atom, to two figures, without traces but with side reactions, which an endless supply of gas can make huge": "Rh(C2H4)2Cp(g) + H2(g) + 11 O2(g) → Rh(s) + 0.061 CpH(g) + 0.34 C2H4(g) + 8 CO2(g) + 6.7 H2O(g)", "route": "One closed route along that cycle's net flows, for one unit of Rh. Others run beside it, so its net reaction needn't be the balance. On balance this route takes up no H2.", "net": {"reaction": "Rh(C2H4)2Cp(g) + 49/4 O2(g) → Rh(s) + 9 CO2(g) + 13/2 H2O(g)", "electronic energy, and free energy at 200, 300 and 400 °C with each gas at 1 bar, in eV": {"rev-vdW-DF2": [-51.97, -52.8, -53.05, -53.3], "r²SCAN+rVV10": [-51.45, -52.29, -52.54, -52.79], "optB88-vdW": [-51.94, -52.78, -53.03, -53.28], "RPBE": [-51.02, -51.86, -52.11, -52.36]}, "agreement": "The functionals agree on the sign at 300 °C, where they differ by up to 0.94 eV, or 2% of its mean size.", "by_other_methods": {"about": "Enthalpy at 298 K, partly from measurement. The gases and the solid's free atoms are in each method, in Gaussians, with rev-vdW-DF2's vibrations. The atoms condense by their elements' measured enthalpies of sublimation (CRC Handbook, 2000), and a compound forms from its elements in rev-vdW-DF2. It has no spin–orbit coupling, whose lowering of a heavy atom would put deposition further downhill. No rate or simulation uses it. Against the tabulated enthalpies of 12 reductions of gaseous halides and oxides by H₂, the mean absolute error was 0.46 eV (20% of the mean size) in ωB97M-V, 0.55 (23%) in ωB97M(2) and 0.35 (15%) in CCSD(T). So ωB97M-V missed our pass mark (0.5 eV and 15%). On the 26 reactions by which the slabs' methods were checked, the mean absolute error was 0.72 eV (21% of the mean size) in ωB97M-V, 0.85 (25%) in ωB97M(2) and 0.32 (9.4%) in CCSD(T). On the 3 that burn ligands, the mean absolute error was 1.68 eV (2.7% of the mean size) in ωB97M-V, 1.68 (2.7%) in ωB97M(2) and 0.32 (2.1%) in CCSD(T) (on the 1 that gave a value). No scored case had Rh or Ir.", "enthalpy_at_25_°C_eV": {"CCSD(T)": -55.03, "ωB97M-V": -54.5, "ωB97M(2)": -54.1}}}, "doses": [{"dose": "Rh(C2H4)2Cp", "sum": "Rh(C2H4)2Cp(g) → Rh(s) + CHCCCH* + CHCCHC* + 9/2 H2(g) + C*", "steps": [{"step": "Rh(C2H4)2Cp(g) → Rh(C2H4)2(Cp)*", "rev-vdW-DF2": [-3.41, 0.0, 3.7, 3.7, 3.7], "r²SCAN+rVV10": [-4.07, 0.0, 3.7, 3.7, 3.7], "optB88-vdW": [-3.25, 0.0, 3.7, 3.7, 3.7], "RPBE": [-0.74, 0.0, 3.7, 3.7, 3.7]}, {"step": "Rh(C2H4)2(Cp)* → Rh(C2H4)(Cp)* + C2H4*", "rev-vdW-DF2": [-0.97, 0.03, 12.9, 12.9, 12.8], "r²SCAN+rVV10": [-1.02, 0.01, 13.0, 13.0, 12.9], "optB88-vdW": [-0.99, 0.03, 12.9, 12.8, 12.8], "RPBE": [-0.92, 0.23, 10.8, 11.1, 11.3], "bonds_at_the_saddle": "Rh–C 2.72 Å", "log10_prefactor": 13.1}, {"step": "Rh(C2H4)(Cp)* → Rh(Cp)* + C2H4*", "rev-vdW-DF2": [0.23, 0.64, 6.0, 7.2, 8.0], "r²SCAN+rVV10": [0.38, 0.7, 5.3, 6.6, 7.5], "optB88-vdW": [0.1, 0.6, 6.4, 7.5, 8.3], "RPBE": [-0.54, 0.61, 6.3, 7.5, 8.3], "bonds_at_the_saddle": "Rh–C 3.10 Å", "log10_prefactor": 12.8}, {"step": "Rh(Cp)* → Rh* + (Cp)*", "rev-vdW-DF2": [-0.43, 0.63, 5.9, 6.9, 7.6], "r²SCAN+rVV10": [-0.52, 0.53, 6.9, 7.7, 8.3], "optB88-vdW": [-0.39, 0.69, 5.3, 6.4, 7.2], "RPBE": [0.15, 1.29, -1.1, 1.1, 2.7], "bonds_at_the_saddle": "Rh–C 3.10 Å", "log10_prefactor": 12.4}, {"step": "(Cp)* → CHCHCHCHCH*", "rev-vdW-DF2": [0.54, 1.02, 2.1, 3.9, 5.2], "r²SCAN+rVV10": [0.43, 1.01, 2.1, 3.9, 5.2], "optB88-vdW": [0.61, 1.06, 1.7, 3.6, 4.9], "RPBE": [0.67, 1.07, 1.6, 3.5, 4.8], "bonds_at_the_saddle": "C–C 2.03 Å", "log10_prefactor": 12.8}, {"step": "CHCHCHCHCH* → CHCHCCHCH* + H*", "rev-vdW-DF2": [-0.42, 0.14, 12.4, 12.6, 12.7], "r²SCAN+rVV10": [-0.47, 0.14, 12.5, 12.6, 12.7], "optB88-vdW": [-0.42, 0.17, 12.1, 12.3, 12.5], "RPBE": [-0.39, 0.18, 12.0, 12.2, 12.4], "bonds_at_the_saddle": "C–H 1.53 Å", "log10_prefactor": 13.8}, {"step": "CHCHCCHCH* → CHCHCCHC* + H*", "rev-vdW-DF2": [0.38, 0.99, 3.9, 5.5, 6.7], "r²SCAN+rVV10": [0.3, 0.96, 4.2, 5.8, 6.9], "optB88-vdW": [0.46, 1.07, 3.0, 4.8, 6.1], "RPBE": [0.43, 1.03, 3.4, 5.2, 6.4], "bonds_at_the_saddle": "C–H 1.59 Å", "log10_prefactor": 14.2}, {"step": "CHCHCCHC* → CHCCHC* + CH*", "rev-vdW-DF2": [-0.61, 0.96, 4.0, 5.7, 6.8], "r²SCAN+rVV10": [-0.67, 1.0, 3.6, 5.3, 6.5], "optB88-vdW": [-0.46, 1.14, 2.1, 4.1, 5.5], "RPBE": [-0.57, 1.03, 3.3, 5.1, 6.3], "bonds_at_the_saddle": "C–C 1.71 Å", "log10_prefactor": 14.1}, {"step": "C2H4* → CH2CH* + H*", "times": "2", "rev-vdW-DF2": [-0.2, 0.38, 10.0, 10.4, 10.7], "r²SCAN+rVV10": [-0.32, 0.3, 10.9, 11.2, 11.4], "optB88-vdW": [-0.06, 0.52, 8.5, 9.2, 9.7], "RPBE": [0.02, 0.57, 8.0, 8.8, 9.3], "bonds_at_the_saddle": "C–H 1.56 Å", "log10_prefactor": 13.8}, {"step": "CH2CH* → C2H2* + H*", "times": "2", "rev-vdW-DF2": [-0.6, 0.1, 12.7, 12.8, 12.9], "r²SCAN+rVV10": [-0.66, 0.09, 12.8, 12.9, 12.9], "optB88-vdW": [-0.59, 0.12, 12.4, 12.6, 12.7], "RPBE": [-0.56, 0.12, 12.5, 12.6, 12.7], "bonds_at_the_saddle": "C–H 1.51 Å", "log10_prefactor": 13.6}, {"step": "C2H2* → CHC* + H*", "times": "2", "rev-vdW-DF2": [0.09, 0.79, 6.3, 7.5, 8.4], "r²SCAN+rVV10": [-0.01, 0.75, 6.7, 7.9, 8.7], "optB88-vdW": [0.17, 0.86, 5.4, 6.9, 7.9], "RPBE": [0.16, 0.84, 5.7, 7.1, 8.1], "bonds_at_the_saddle": "C–H 1.54 Å", "log10_prefactor": 14.5}, {"step": "2 CHC* → CHCCCH*", "rev-vdW-DF2": [0.26, 1.51, -3.4, -0.6, 1.4], "r²SCAN+rVV10": [0.38, 1.67, -5.1, -2.0, 0.2], "optB88-vdW": [0.21, 1.52, -3.4, -0.7, 1.3], "RPBE": [0.28, 1.53, -3.6, -0.8, 1.2], "bonds_at_the_saddle": "C–C 1.86 Å", "log10_prefactor": 12.7}, {"step": "CH* → C* + H*", "rev-vdW-DF2": [-0.2, 0.64, 7.6, 8.6, 9.3], "r²SCAN+rVV10": [-0.31, 0.61, 8.0, 9.0, 9.6], "optB88-vdW": [-0.14, 0.74, 6.7, 7.8, 8.7], "RPBE": [-0.11, 0.73, 6.7, 7.9, 8.7], "bonds_at_the_saddle": "C–H 1.39 Å", "log10_prefactor": 14.3}, {"step": "2 H* → H2*, with no saddle by assumption", "times": "9/2", "note": "Many starts of H2* fell apart as they relaxed on the learned potential PET-MAD, so the simulation lets it split and rejoin with no saddle, beside any path that has one. DFT didn't test that.", "reaction_energy_eV": {"rev-vdW-DF2": 0.99, "r²SCAN+rVV10": 1.2, "optB88-vdW": 0.89, "RPBE": 0.8}}, {"step": "H2* → H2(g)", "times": "9/2", "rev-vdW-DF2": [0.05, 0.05, 11.3, 11.2, 11.2], "r²SCAN+rVV10": [0.08, 0.08, 11.0, 11.0, 11.0], "optB88-vdW": [0.07, 0.07, 11.1, 11.1, 11.1], "RPBE": [-0.05, 0.0, 12.4, 12.1, 11.9], "log10_prefactor": 11.7}, {"step": "Rh* → Rh(s)", "reaction_energy_eV": {"rev-vdW-DF2": -0.83, "r²SCAN+rVV10": -0.84, "optB88-vdW": -0.76, "RPBE": -0.67}}]}, {"dose": "O2", "sum": "CHCCCH* + CHCCHC* + 49/4 O2(g) + C* → 9 CO2(g) + 2 H2O(g) + 9/2 O*", "steps": [{"step": "CHCCCH* → 2 CHC*", "rev-vdW-DF2": [-0.26, 1.25, 0.4, 2.7, 4.3], "r²SCAN+rVV10": [-0.38, 1.29, 0.0, 2.4, 4.0], "optB88-vdW": [-0.21, 1.31, -0.2, 2.2, 3.8], "RPBE": [-0.28, 1.25, 0.4, 2.7, 4.3], "bonds_at_the_saddle": "C–C 1.86 Å", "log10_prefactor": 13.7}, {"step": "CHCCHC* → CHCCH* + C*", "rev-vdW-DF2": [-0.34, 0.83, 4.8, 6.3, 7.3], "r²SCAN+rVV10": [-0.46, 0.79, 5.1, 6.6, 7.6], "optB88-vdW": [-0.3, 0.9, 4.0, 5.6, 6.8], "RPBE": [-0.29, 0.9, 4.0, 5.6, 6.8], "bonds_at_the_saddle": "C–C 1.89 Å", "log10_prefactor": 13.5}, {"step": "O2(g) → O2*", "times": "49/4", "rev-vdW-DF2": [-1.94, 0.0, 5.2, 5.1, 5.1], "r²SCAN+rVV10": [-1.91, 0.0, 5.2, 5.1, 5.1], "optB88-vdW": [-1.97, 0.0, 5.2, 5.1, 5.1], "RPBE": [-1.27, 0.0, 5.2, 5.1, 5.1]}, {"step": "O2* → 2 O*, with no saddle by assumption", "times": "49/4", "note": "Many starts of O2* fell apart as they relaxed on the learned potential PET-MAD, so the simulation lets it split and rejoin with no saddle, beside any path that has one. DFT didn't test that.", "reaction_energy_eV": {"rev-vdW-DF2": -2.43, "r²SCAN+rVV10": -2.73, "optB88-vdW": -2.43, "RPBE": -2.09}}, {"step": "CHCCH* + O* → CHCCHO*", "rev-vdW-DF2": [-0.19, 0.95, 2.0, 3.8, 5.0], "r²SCAN+rVV10": [-0.14, 1.1, 0.4, 2.4, 3.9], "optB88-vdW": [-0.2, 0.91, 2.4, 4.1, 5.3], "RPBE": [-0.22, 0.93, 2.2, 4.0, 5.2], "bonds_at_the_saddle": "C–O 2.08 Å", "log10_prefactor": 12.1}, {"step": "CHCCHO* → CHCCO* + H*", "rev-vdW-DF2": [-0.02, 0.86, 5.9, 7.3, 8.4], "r²SCAN+rVV10": [0.03, 1.01, 4.3, 6.1, 7.3], "optB88-vdW": [0.0, 0.86, 5.9, 7.3, 8.3], "RPBE": [-0.28, 0.56, 9.1, 9.9, 10.6], "bonds_at_the_saddle": "C–H 1.27 Å", "log10_prefactor": 14.9}, {"step": "CHCCO* → CHC* + CO*", "rev-vdW-DF2": [-0.96, 0.43, 9.2, 10.0, 10.5], "r²SCAN+rVV10": [-1.1, 0.4, 9.5, 10.2, 10.7], "optB88-vdW": [-0.93, 0.44, 9.0, 9.8, 10.4], "RPBE": [-0.92, 0.41, 9.4, 10.1, 10.6], "bonds_at_the_saddle": "C–C 1.77 Å", "log10_prefactor": 13.7}, {"step": "CHC* + O* → C2* + OH*", "times": "3", "rev-vdW-DF2": [0.81, 1.2, 0.8, 2.8, 4.2], "r²SCAN+rVV10": [0.76, 1.28, -0.1, 2.1, 3.6], "optB88-vdW": [0.76, 1.23, 0.5, 2.5, 4.0], "RPBE": [0.73, 1.21, 0.7, 2.7, 4.2], "bonds_at_the_saddle": "C–H 1.35 Å, H–O 1.28 Å", "log10_prefactor": 13.4}, {"step": "C2* + O* → CCO*", "times": "3", "rev-vdW-DF2": [-1.03, 1.5, -3.6, -0.9, 1.0], "r²SCAN+rVV10": [-0.8, 1.73, -6.1, -2.9, -0.7], "optB88-vdW": [-1.02, 1.52, -3.9, -1.1, 0.8], "RPBE": [-1.4, 1.43, -2.9, -0.3, 1.6], "bonds_at_the_saddle": "C–O 1.90 Å", "log10_prefactor": 12.3}, {"step": "CCO* → CO* + C*", "times": "3", "rev-vdW-DF2": [-1.09, 0.42, 8.6, 9.3, 9.8], "r²SCAN+rVV10": [-1.26, 0.38, 9.1, 9.7, 10.1], "optB88-vdW": [-1.02, 0.51, 7.6, 8.5, 9.1], "RPBE": [-0.99, 0.48, 8.0, 8.8, 9.4], "bonds_at_the_saddle": "C–C 1.69 Å", "log10_prefactor": 13.0}, {"step": "2 OH* → H2O* + O*", "times": "2", "rev-vdW-DF2": [0.34, 0.34, 9.6, 10.1, 10.4], "r²SCAN+rVV10": [0.41, 0.41, 8.8, 9.4, 9.9], "optB88-vdW": [0.37, 0.37, 9.5, 10.0, 10.3], "RPBE": [0.29, 0.29, 9.6, 10.1, 10.4], "bonds_at_the_saddle": "O–H 1.03 Å, H–O 1.56 Å", "log10_prefactor": 13.1}, {"step": "H2O* → H2O(g)", "times": "2", "rev-vdW-DF2": [0.52, 0.52, 9.7, 10.5, 11.0], "r²SCAN+rVV10": [0.65, 0.65, 8.3, 9.3, 10.0], "optB88-vdW": [0.53, 0.53, 9.6, 10.4, 10.9], "RPBE": [0.12, 0.12, 13.0, 13.1, 13.1], "log10_prefactor": 15.0}, {"step": "C* + O* → CO*", "times": "5", "rev-vdW-DF2": [-0.24, 1.76, -6.1, -2.8, -0.5], "r²SCAN+rVV10": [-0.05, 1.95, -8.1, -4.5, -2.0], "optB88-vdW": [-0.37, 1.76, -6.1, -2.8, -0.5], "RPBE": [-0.64, 1.67, -5.1, -2.0, 0.2], "bonds_at_the_saddle": "C–O 1.87 Å", "log10_prefactor": 12.6}, {"step": "CO* + O* → CO2*", "times": "9", "rev-vdW-DF2": [0.68, 0.94, 2.1, 3.9, 5.1], "r²SCAN+rVV10": [0.67, 1.07, 0.8, 2.8, 4.1], "optB88-vdW": [0.71, 0.95, 2.0, 3.8, 5.0], "RPBE": [0.76, 0.96, 2.0, 3.7, 5.0], "bonds_at_the_saddle": "O–C 1.75 Å", "log10_prefactor": 12.1}, {"step": "CO2* → CO2(g)", "times": "9", "rev-vdW-DF2": [0.43, 0.43, 11.8, 12.6, 13.1], "r²SCAN+rVV10": [0.75, 0.75, 8.4, 9.8, 10.7], "optB88-vdW": [0.4, 0.4, 12.2, 12.9, 13.1], "RPBE": [-0.47, 0.0, 13.0, 13.1, 13.1], "log10_prefactor": 16.4}, {"step": "H* + O* → OH*", "rev-vdW-DF2": [-0.03, 0.83, 4.2, 5.7, 6.7], "r²SCAN+rVV10": [0.03, 0.97, 2.7, 4.4, 5.6], "optB88-vdW": [-0.06, 0.85, 3.9, 5.5, 6.5], "RPBE": [-0.17, 0.78, 4.7, 6.1, 7.1], "bonds_at_the_saddle": "O–H 1.44 Å", "log10_prefactor": 13.0}]}, {"dose": "H2", "sum": "9/2 H2(g) + 9/2 O* → 9/2 H2O(g)", "steps": [{"step": "H2(g) → H2*", "times": "9/2", "rev-vdW-DF2": [-0.05, 0.0, 5.8, 5.7, 5.7], "r²SCAN+rVV10": [-0.08, 0.0, 5.8, 5.7, 5.7], "optB88-vdW": [-0.07, 0.0, 5.8, 5.7, 5.7], "RPBE": [0.05, 0.05, 5.8, 5.7, 5.7]}, {"step": "H2* → 2 H*, with no saddle by assumption", "times": "9/2", "note": "Many starts of H2* fell apart as they relaxed on the learned potential PET-MAD, so the simulation lets it split and rejoin with no saddle, beside any path that has one. DFT didn't test that.", "reaction_energy_eV": {"rev-vdW-DF2": -0.99, "r²SCAN+rVV10": -1.2, "optB88-vdW": -0.89, "RPBE": -0.8}}, {"step": "H* + O* → OH*", "times": "9", "values": "as above"}, {"step": "2 OH* → H2O* + O*", "times": "9/2", "values": "as above"}, {"step": "H2O* → H2O(g)", "times": "9/2", "values": "as above"}]}]}, "competing_reactions": {"fastest_steps_of_each_reactant_and_ligand": {"Rh(C2H4)2(Cp)*": [{"step": "Rh(C2H4)2(Cp)* → Rh(C2H4)(Cp)* + C2H4*", "values": "as above"}, {"step": "Rh(C2H4)2(Cp)* → Rh(C2H4)2* + (Cp)*", "rev-vdW-DF2": [-1.25, 0.21, 10.4, 10.8, 11.1], "r²SCAN+rVV10": [-1.26, 0.25, 10.0, 10.5, 10.9], "optB88-vdW": [-1.31, 0.12, 11.4, 11.6, 11.8], "RPBE": [-1.47, 0.06, 12.0, 12.1, 12.2], "bonds_at_the_saddle": "Rh–C 2.81 Å", "log10_prefactor": 12.7}, {"step": "Rh(C2H4)2(Cp)* → Rh(cyclo[CCHCHCHCH])(C2H4)2* + H*", "rev-vdW-DF2": [-0.63, 0.44, 9.4, 9.9, 10.3], "r²SCAN+rVV10": [-0.61, 0.38, 10.0, 10.4, 10.7], "optB88-vdW": [-0.64, 0.54, 8.4, 9.1, 9.6], "RPBE": [-0.64, 0.64, 7.3, 8.1, 8.8], "bonds_at_the_saddle": "C–H 1.54 Å", "log10_prefactor": 13.8}, {"step": "Rh(C2H4)2(Cp)* → Rh(C2H4)2Cp(g)", "rev-vdW-DF2": [3.41, 3.41, -19.1, -12.6, -8.1], "r²SCAN+rVV10": [4.07, 4.07, -26.1, -18.4, -13.0], "optB88-vdW": [3.25, 3.25, -17.3, -11.2, -6.9], "RPBE": [0.74, 0.74, 9.3, 10.8, 11.9], "log10_prefactor": 17.4}], "O2*": [{"step": "O2* → 2 O*", "rev-vdW-DF2": [-2.43, 0.05, 12.0, 12.1, 12.1], "r²SCAN+rVV10": [-2.73, 0.03, 12.1, 12.2, 12.2], "optB88-vdW": [-2.43, 0.04, 12.0, 12.1, 12.1], "RPBE": [-2.09, 0.08, 11.7, 11.8, 11.9], "bonds_at_the_saddle": "O–O 1.38 Å", "log10_prefactor": 12.5}, {"step": "O2* → O2(g)", "rev-vdW-DF2": [1.94, 1.94, -3.6, -0.2, 2.2], "r²SCAN+rVV10": [1.91, 1.91, -3.3, 0.1, 2.5], "optB88-vdW": [1.97, 1.97, -4.0, -0.4, 2.0], "RPBE": [1.27, 1.27, 3.4, 5.7, 7.2], "log10_prefactor": 16.9}], "H2*": [{"step": "H2* → 2 H*", "note": "Its lowest proposed path had no saddle. Any further barrier is the height of a pose on that path over the lowest one.", "rev-vdW-DF2": [-0.99, 0.01, 12.6, 12.7, 12.8], "r²SCAN+rVV10": [-1.2, 0.03, 12.4, 12.5, 12.6], "optB88-vdW": [-0.89, 0.01, 12.6, 12.7, 12.8], "RPBE": [-0.8, 0.0, 13.0, 13.1, 13.1], "log10_prefactor": 12.8}, {"step": "H2* → H2(g)", "values": "as above"}], "C2H4*": [{"step": "C2H4* → CH2CH* + H*", "values": "as above"}, {"step": "C2H4* → C2H4(g)", "rev-vdW-DF2": [1.43, 1.43, 1.3, 3.9, 5.6], "r²SCAN+rVV10": [1.67, 1.67, -1.2, 1.8, 3.9], "optB88-vdW": [1.4, 1.4, 1.7, 4.2, 5.9], "RPBE": [0.66, 0.66, 9.5, 10.6, 11.4], "log10_prefactor": 16.5}, {"step": "C2H4* + O* → CH2CH* + OH*", "rev-vdW-DF2": [-0.23, 1.07, 1.7, 3.5, 4.7], "r²SCAN+rVV10": [-0.29, 1.13, 1.1, 3.0, 4.3], "optB88-vdW": [-0.13, 1.14, 1.0, 2.9, 4.2], "RPBE": [-0.15, 1.14, 1.0, 2.9, 4.2], "bonds_at_the_saddle": "C–H 1.39 Å, H–O 1.23 Å", "log10_prefactor": 12.9}], "(Cp)*": [{"step": "(Cp)* → CHCHCHCHCH*", "values": "as above"}, {"step": "(Cp)* → cyclo[CCHCHCHCH]* + H*", "rev-vdW-DF2": [0.83, 1.32, 0.3, 2.5, 4.1], "r²SCAN+rVV10": [0.79, 1.3, 0.5, 2.7, 4.2], "optB88-vdW": [0.85, 1.41, -0.7, 1.7, 3.4], "RPBE": [0.87, 1.39, -0.4, 1.9, 3.6], "bonds_at_the_saddle": "C–H 1.68 Å", "log10_prefactor": 14.1}, {"step": "(Cp)* + O* → cyclo[CCHCHCHCH]* + OH*", "rev-vdW-DF2": [0.8, 1.25, -0.3, 1.9, 3.4], "r²SCAN+rVV10": [0.82, 1.32, -1.0, 1.3, 2.9], "optB88-vdW": [0.79, 1.29, -0.7, 1.5, 3.1], "RPBE": [0.7, 1.26, -0.3, 1.8, 3.4], "bonds_at_the_saddle": "C–H 1.62 Å, H–O 1.08 Å", "log10_prefactor": 12.9}]}, "the_precursor_alone": {"about": "One dose and purge of the precursor on the clean face at 400 °C, in rev-vdW-DF2's simulation.", "gases_given_off_less_taken_up_per_nm2": {"H2(g)": 8.3, "Rh(C2H4)2Cp(g)": -1.8, "C2H4(g)": 0.83, "CpH(g)": 0.015}, "left_on_each_nm2": {"C*": 7.5, "CCHCHC*": 1.4, "CHCCHC*": 0.41}, "one_of_its_routes": "Rh(C2H4)2Cp(g) → Rh(s) + CHCCHC* + 2 C2H4(g) + 3/2 H2(g) + C*", "steps": [{"step": "Rh(C2H4)2Cp(g) → Rh(C2H4)2(Cp)*", "values": "as above"}, {"step": "Rh(C2H4)2(Cp)* → Rh(C2H4)(Cp)* + C2H4*", "values": "as above"}, {"step": "Rh(C2H4)(Cp)* → Rh(Cp)* + C2H4*", "values": "as above"}, {"step": "Rh(Cp)* → Rh* + (Cp)*", "values": "as above"}, {"step": "(Cp)* → CHCHCHCHCH*", "values": "as above"}, {"step": "CHCHCHCHCH* → CHCHCCHCH* + H*", "values": "as above"}, {"step": "CHCHCCHCH* → CHCHCCHC* + H*", "values": "as above"}, {"step": "CHCHCCHC* → CHCCHC* + CH*", "values": "as above"}, {"step": "C2H4* → C2H4(g)", "times": "2", "values": "as above"}, {"step": "CH* → C* + H*", "values": "as above"}, {"step": "2 H* → H2*, with no saddle by assumption", "times": "3/2", "values": "as above"}, {"step": "H2* → H2(g)", "times": "3/2", "values": "as above"}, {"step": "Rh* → Rh(s)", "values": "as above"}]}, "by_thermodynamics": {"about": "Each reactant's most favourable overall reaction by itself or with the film, whatever its rate, among the calculated solids and this network's gases, by rev-vdW-DF2's free energy at 300 °C.", "Rh(C2H4)2Cp": {"reaction": "Rh(C2H4)2Cp(g) → Rh(s) + 23/4 C(s) + 13/4 CH4(g)", "electronic energy, and free energy at 200, 300 and 400 °C with each gas at 1 bar, in eV": {"rev-vdW-DF2": [-4.73, -6.01, -6.25, -6.48], "r²SCAN+rVV10": [-4.85, -6.12, -6.36, -6.59], "optB88-vdW": [-4.82, -6.1, -6.34, -6.57], "RPBE": [-3.99, -5.27, -5.51, -5.74]}, "agreement": "The functionals agree on the sign at 300 °C, where they differ by up to 0.85 eV, or 14% of its mean size."}, "O2": {"reaction": "Rh(s) + O2(g) → RhO2(s)", "electronic energy, and free energy at 200, 300 and 400 °C with each gas at 1 bar, in eV": {"rev-vdW-DF2": [-2.83, -1.84, -1.65, -1.45], "r²SCAN+rVV10": [-3.03, -2.04, -1.85, -1.66], "optB88-vdW": [-3.05, -2.07, -1.87, -1.68], "RPBE": [-1.83, -0.85, -0.65, -0.46]}, "agreement": "The functionals agree on the sign at 300 °C, where they differ by up to 1.22 eV, or 81% of its mean size."}, "H2": "none"}, "decomposition_in_the_gas": {"method": "Single points in Gaussian bases in our DFT code, on PBE0-D3(BJ) structures, for the single steps that a search with the learned potential OrbMol-v2 found likeliest. Saddles have transition-state theory's rates, and bonds that break without one a ceiling, from rejoining at every collision. The rates are for 10 Pa of the vapour in 100 Pa of N2, and are forward ones alone, so less is lost where the products rejoin. Surfaces, chains and routes of several steps aren't counted, and can be far faster. Against 5 measured rates of silanes' and aluminium alkyls' eliminations at high pressure, the rates were off by a mean factor of 18.1 in ωB97M-V, 19.8 in PBE0-D3(BJ) and 86.0 in r²SCAN-D4. As free-energy barriers, in ωB97M-V, 8 differences between them of over 0.2 eV (0.68 on average) were 29% off, and 100% had the right sign. So ωB97M-V missed our pass mark (tenfold, with differences under 50% off and 85% right in sign). No transition metal's rate was checked, nor the slowing at low pressure. These rates aren't in the simulation.", "Rh(C2H4)2Cp": {"fastest_at_400_°C": "Rh(C2H4)2Cp → Rh(C2H4)Cp + C2H4", "log10 of a ceiling on the calculated channels' forward rate per second at 200, 300 and 400 °C": {"ωB97M-V": [0.8, 3.8, 5.6], "PBE0-D3(BJ)": [-0.7, 2.6, 4.8], "r²SCAN-D4": [-1.7, 1.7, 4.1], "ωB97M(2)": [-1.8, 1.7, 4.1], "CCSD(T)": [-0.9, 2.4, 4.7]}}, "O2": {"fastest_at_400_°C": "O2 → 2 O", "log10 of a ceiling on the calculated channels' forward rate per second at 200, 300 and 400 °C": {"ωB97M-V": [-48.3, -38.7, -32.0], "PBE0-D3(BJ)": [-49.1, -39.4, -32.5], "r²SCAN-D4": [-51.4, -41.2, -34.1], "ωB97M(2)": [-47.9, -38.4, -31.7], "CCSD(T)": [-45.8, -36.6, -30.2]}}, "H2": {"fastest_at_400_°C": "H2 → 2 H", "log10 of a ceiling on the calculated channels' forward rate per second at 200, 300 and 400 °C": {"ωB97M-V": [-39.8, -31.6, -25.8], "PBE0-D3(BJ)": [-38.0, -30.1, -24.5], "r²SCAN-D4": [-39.4, -31.3, -25.6], "ωB97M(2)": [-39.8, -31.6, -25.8], "CCSD(T)": [-40.2, -31.9, -26.1]}}}}, "simulated_growth": {"about": "Simulated every 25 °C. Growth is the metal's atoms a nm² in the last cycle, and counts from 0.15. It's unlimited, as in chemical vapour deposition, if it's over 30 or if a dose of the precursor by itself still deposits over a quarter as much after 200 to 1,900 s of it, on the shared steps, which lack any traps or routes that this cycle's add. That deposit may then still be changing, by tenfold or more. What one reactant deposits otherwise is named at about that share, and etching is a net loss of the metal. Such rates assume an endless supply of gas. Self-limited growth needn't be saturated, since the cycle may clear the residues that stop a reactant by itself. A window is where growth is self-limited, the metal's share of the deposit is within 9 at.% of the film's, the precursor doesn't go on depositing with its residues, and no foreign solid is named. One is named only if it's favoured at the end of every dose (in unlimited growth, of the precursor's), among the elements and the incomplete set of compounds, nearly all binary, that were calculated. The face also has to hold over one atom a nm² of each of its foreign elements, even if only in whole ligands, so a solid may be favoured within a window too. Of several, the one that gains most for each of its atoms is named, though another may be more stable. Where the cycles swing, and no solid passes that test in all of them, one that passes it in over half of them is named. All four functionals put every checked deposition from a halide, a carbonyl or RuO4 too far uphill, by about half of its enthalpy's mean size, so a lack of growth, or etching, may be false even where they agree.", "doubt": "As the precursor lands, a ligand already lets go of much of its hold on the metal, so its binding includes that, and its first barriers aren't those of the whole molecule. Whether a search finds such a form is partly chance, and can make similar precursors' binding differ by over 2 eV. The precursor's carbon has no sink in the model's main runs, so any that stays shuts the face, and limits the growth by assumption. A lack of deposition by the precursor alone, or a window's upper end, is therefore no sign that it's stable. In the other limit, if its carbon can also become graphite with no barrier, which may be too easy, the precursor alone first goes on depositing at 225 °C in rev-vdW-DF2. Only bare C atoms and chains become graphite, so any other fragments can jam the face, and delay that by over 100 K. RhO2 leaves as fast as its vapour pressure in the model allows at 350 to 425 °C in RPBE. That rate is an upper bound, and the pressure can be several powers of ten off, so any etching, onset or end of growth there is unsure. Up to 400 °C the film is etched as RhO2 in only some functionals (400 °C in RPBE), so that may be their error. At 400 °C that gas's vapour pressure is about 1e-16 Pa in rev-vdW-DF2, 1e-21 Pa in r²SCAN+rVV10, 1e-17 Pa in optB88-vdW and 1e-4 Pa in RPBE. Near or below the simulated amounts of O*, DFT's layers rebuild the face or react, so their saturation is unsure, and a real face may go on reacting.", "rev-vdW-DF2": {"outcomes": {"50 °C": "no growth of Rh", "75 to 100 °C": "no growth of Rh, with solid C favoured", "125 to 650 °C": "self-limited growth"}, "°C": [100, 150, 200, 250, 300, 350, 400], "Rh in a cycle": [0, 2.2, 2.0, 2.0, 2.0, 2.0, 1.9], "Rh from the precursor alone, with no sink for its carbon": [0, 0, 0, 0, 0, 0, 0], "Rh from the precursor alone, if its residues can form solids, and its carbon graphite, with no barrier": [0, 0.025, 0.077, 7.5, 64, 42, 62], "still_changing_in_the_last_cycle": "50 °C", "earlier_cycles_that_did_grow_where_the_last_doesn't,_if_ten_or_more": {"50 °C": 67, "75 °C": 18, "100 °C": 32}, "C left in broken ligands by its first dose": [13, 15, 15, 15, 15, 15, 15], "at_100_°C_where_the_cycles_give_no_growth": {"left_on_each_nm2": {"CHCCCH*": 4.1, "H*": 0.4, "CHCCHC*": 0.18}, "most_limiting_step": "CHCCHC* → CHCCH* + C*, in the dose and purge of O2. Its barrier on the bare face is 0.83 eV. Made ten times faster both ways, it raises the growth a few cycles later from 0.0024 to 0.0061, the most of 37 tried that pile up no residue. Over the last 20 of 200 more cycles the mean growth is 0.0058 with that haste, and 0.002 without."}}, "r²SCAN+rVV10": {"outcomes": {"50 to 650 °C": "self-limited growth"}, "°C": [100, 150, 200, 250, 300, 350, 400], "Rh in a cycle": [0.67, 2.3, 2.0, 1.9, 2.0, 1.9, 2.0], "Rh from the precursor alone, with no sink for its carbon": [0, 0, 0, 0, 0, 0, 0], "Rh from the precursor alone, if its residues can form solids, and its carbon graphite, with no barrier": [0, 0.026, 0.044, 0.22, 26, 51, 37], "still_changing_in_the_last_cycle": "75 to 100 °C", "C left in broken ligands by its first dose": [14, 16, 15, 15, 15, 15, 15]}, "optB88-vdW": {"outcomes": {"50 °C": "no growth of Rh", "75 °C": "no growth of Rh, with solid C favoured", "100 °C": "no growth of Rh", "125 to 650 °C": "self-limited growth"}, "°C": [100, 150, 200, 250, 300, 350, 400], "Rh in a cycle": [0, 2.4, 2.3, 2.2, 2.1, 2.0, 2.0], "Rh from the precursor alone, with no sink for its carbon": [0, 0, 0, 0, 0, 0, 0], "Rh from the precursor alone, if its residues can form solids, and its carbon graphite, with no barrier": [0, 0.033, 0.74, 7.7, 78, 190, 260], "still_changing_in_the_last_cycle": "125 °C", "earlier_cycles_that_did_grow_where_the_last_doesn't,_if_ten_or_more": {"50 °C": 13}, "C left in broken ligands by its first dose": [8.1, 16, 15, 15, 15, 16, 15], "at_100_°C_where_the_cycles_give_no_growth": {"left_on_each_nm2": {"CHCCCH*": 4.3}}}, "RPBE": {"outcomes": {"50 to 100 °C": "no growth of Rh", "125 to 375 °C": "self-limited growth", "400 to 650 °C": "etching"}, "°C": [100, 150, 200, 250, 300, 350, 400], "Rh in a cycle": [0, 3.1, 2.2, 1.8, 1.5, 1.3, -0.82], "Rh from the precursor alone, with no sink for its carbon": [0, 0, 0, 0, 0, 0, 0], "Rh from the precursor alone, if its residues can form solids, and its carbon graphite, with no barrier": [0.029, 0.0087, 0.52, 2.6, 2.1, 1.8, 1.6], "C left in broken ligands by its first dose": [3.6, 13, 11, 8.6, 7.3, 6.9, 6.9], "at_100_°C_where_the_cycles_give_no_growth": {"left_on_each_nm2": {"CHCCCH*": 4.2}, "most_limiting_step": "None was found within a few cycles, but making CHCCCH* → 2 CHC* ten times faster both ways helps later. Over the last 20 of 200 more cycles the mean growth is 0.00043 with that haste, and 3.9e-05 without. No other step was followed so long."}}, "rev-vdW-DF2, if every adsorbate crowds every other": {"50 °C": "no growth of Rh", "75 to 175 °C": "self-limited growth, with solid C favoured", "200 to 650 °C": "self-limited growth"}}, "one_simulated_cycle": {"about": "Cycle 3 of rev-vdW-DF2's simulation at 275 °C, on each nm². Only the largest amounts are given.", "doses": [{"dose": "Rh(C2H4)2Cp", "gases_given_off_less_taken_up": {"H2(g)": 7.9, "Rh(C2H4)2Cp(g)": -2.0, "C2H4(g)": 0.69, "CpH(g)": 0.12}, "left_after_its_purge": {"C*": 1.8, "CHCCHC*": 1.7, "CHCCCH*": 1.6, "CHC*": 0.26, "CCHCHCHC*": 0.11, "CCHCHC*": 0.1}}, {"dose": "O2", "gases_given_off_less_taken_up": {"O2(g)": -23, "CO2(g)": 16, "H2O(g)": 3.7}, "left_after_its_purge": {"O*": 10}}, {"dose": "H2", "gases_given_off_less_taken_up": {"H2(g)": -10, "H2O(g)": 10}, "left_after_its_purge": {}}]}, "simulated_window_up_to_400_°C": {"rev-vdW-DF2": "125 to 400 °C", "r²SCAN+rVV10": "50 to 400 °C", "optB88-vdW": "125 to 400 °C", "RPBE": "125 to 375 °C", "agreement": "All have one, and share 125 to 375 °C.", "rev-vdW-DF2, if every adsorbate crowds every other": "200 to 400 °C", "what the precursor's own deposition leaves of each window if its carbon can also become graphite with no barrier": {"rev-vdW-DF2": "125 to 225 °C", "r²SCAN+rVV10": "50 to 250 °C", "optB88-vdW": "125 to 175 °C", "RPBE": "125 to 200 °C"}, "caveat": "Within rev-vdW-DF2's window, a long dose of the precursor by itself favours solid C. It might go on decomposing on that solid, which the model can't show, so a real window may end far lower.", "solids_within_a_cycle": "At 275 °C rev-vdW-DF2 favours solid C after Rh(C2H4)2Cp, by 0.68 eV an atom; and RhO2 after O2, by 0.46 eV an atom. The model keeps such atoms on top, for another dose to remove, so a real film may be less pure, or that solid."}}